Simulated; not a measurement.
{"formula": "NiGa", "space_group": "Pm-3m", "property": "relaxed structure and ground state", "method": {"name": "revPBE", "program": "dft", "in_general": "The crystal is relaxed with density functional theory in a plane-wave PAW code, using revPBE, a GGA functional, with spin. DFT starts from a learned potential's guess (PET-MAD or PET-OMat) where that lies near the starting structure, and from the starting structure too where the guess goes far. A few collinear magnetic orders are tried wherever a moment survives, and the relaxation keeps the starting symmetry unless such an order lowers it. All this is at 0 K, for perfectly ordered crystals, without zero-point energy, spin–orbit coupling, a Hubbard U or long-range dispersion forces."}, "values": {"volume_Å3_per_atom": 12.67, "density_g_per_cm3": 8.41, "formation_energy_eV_per_atom": -0.338, "band_gap_eV": 0.0, "magnetic_order": "none"}, "structure": {"cell": {"a": 2.937}, "sites": [["Ni", "1a", 0, 0, 0], ["Ga", "1b", 0.5, 0.5, 0.5]], "relaxed_in": "revPBE", "starting_structure": "a measured one from the Crystallography Open Database", "before_relaxation": {"space_group": "Pm-3m", "cell": {"a": 2.886}, "sites": [["Ni", "1a", 0, 0, 0], ["Ga", "1b", 0.5, 0.5, 0.5]]}}, "measured": ["Measured at an unlisted temperature: a = 2.886 Å (Guérin and Guivarc’h, Journal of Applied Physics 66, 2122, 1989; COD 1523760). The relaxed volume is 5.4% larger."], "notes_on_the_results": {"notes": ["Relaxed NiGa: space group Pm-3m, 2 atoms in the primitive cell, 12.67 Å³ per atom, 8.41 g/cm³", "Neighbours: Ni has 8 Ga at 2.54 Å and 6 Ni at 2.94 Å. Ga has 8 Ni at 2.54 Å and 6 Ga at 2.94 Å.", "Formation energy: −0.338 eV per atom, from ferromagnetic fcc Ni (space group Fm-3m) and α-Ga (space group Cmce).", "Magnetism: no moments. No lower state came from starting with parallel spins.", "Band gap (revPBE): none, so it is a metal. The density of states at the Fermi level, averaged over about 0.1 eV, is 0.45 per eV per atom."]}, "run_times": {"this_calculation": ["revPBE single point, 4 runs (2 atoms): from 2 s (500 k-points, spin-polarised) to 4 s (2,000 k-points, light settings) on 4 vCPUs, summing to 13 s.", "revPBE relaxation, 2 runs (2 atoms): 5 s (3,456 k-points, 5 steps) and 5 s (8,788 k-points, 4 steps) on 4 vCPUs (AMD EPYC).", "revPBE single point with band energies (2 atoms, 13×13×13 k-mesh, bands at 288 k-points): 3 s on 4 vCPUs (AMD EPYC).", "Together these used 1.7 vCPU-minutes."]}}